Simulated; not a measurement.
{"formula": "FeCo2Al8", "space_group": "Immm", "property": "orbital make-up of the electronic states", "method": {"name": "r²SCAN, with Löwdin's projections of the states", "program": "our DFT code", "known_error": "In our tests on 61 crystals, our DFT code and VASP agreed within 0.05 eV on a centre and 1 point on a share nine times in ten, but another choice of orbitals often changes a share by 10 to 60% of itself, and typically moves a centre by 0.1 eV, or by 0.3 for an early metal's d and 0.7 for a metal's p."}, "notes": ["Our DFT code projects the states on free atoms' orbitals, made orthogonal by Löwdin's method, and our own script averages over energy, so counts and shares are approximate.", "A shell's centre is the mean energy of the middle 80% of its filled states, over all its element's atoms, and its marks are the means around their 10% and 90% points. Its count includes its share of the bonds, so a formally empty shell has one too.", "Energies are from the Fermi level, and states are counted down to −12 eV, or −17 for Al 3p. A shell may have gaps between its marks, so its centre is a mean and needn't be a level. Weight in a distant band can pull a mark far out, and the centre too.", "Densities of states are of both spins, and are converged to about 5%, except beside narrow peaks and in dips. Those at the Fermi level are averaged over about 0.1 eV, so beside a steep edge they take in its tail.", "The rest of the states lies in shells that aren't named, such as most elements' outer s, or in no orbital, as between the atoms. Most metals' empty p shells aren't projected on, so their neighbours' counts and shares take in part of that weight.", "The remaining notes are on the crystal's structure and ground state.", "r²SCAN puts the magnetic metals Cr, Fe and Co too low in energy beside many of their compounds, so one that has been made can seem unstable, most of all where that element is among its competing phases.", "r²SCAN can give a metal moments that are too large, or that the real one lacks, and can choose the wrong order."], "structure": {"cell": {"a": 3.939, "b": 7.107, "c": 10.679}, "sites": [["Fe", "2a", 0, 0, 0], ["Co", "4i", 0, 0, 0.2987], ["Al", "4h", 0, 0.18, 0.5], ["Al", "4j", 0.5, 0, 0.14], ["Al", "8l", 0, 0.2819, 0.1614]], "relaxed_in": "r²SCAN", "starting_structure": "a calculated one from the Alexandria database"}, "values": {"filled_shells": {"Fe 3d": {"electrons_per_atom": 7.0, "centre_eV": -2.24, "lower_mark_eV": -4.1, "upper_mark_eV": -0.8}, "Co 3d": {"electrons_per_atom": 8.1, "centre_eV": -1.98, "lower_mark_eV": -3.6, "upper_mark_eV": -1.0}, "Al 3p": {"electrons_per_atom": 2.2, "centre_eV": -4.47, "lower_mark_eV": -8.8, "upper_mark_eV": -1.2}}, "states_at_the_fermi_level_per_eV_per_atom": 0.19, "mean_states_per_eV_per_atom_in_ranges_from_the_fermi_level": {"−1.5 to 0 eV": 0.58, "−0.3 to 0 eV": 0.25, "0 to 0.3 eV": 0.2, "0 to 1.5 eV": 0.38}, "shares_at_the_fermi_level_percent": {"Al 3p": 39, "Co 3d": 26, "Fe 3d": 20, "the rest": 14}, "states_at_the_fermi_level_per_eV_per_atom_of_its_element": {"Fe 3d": 0.43, "Co 3d": 0.27, "Al 3p": 0.1}}, "ground_state": {"method": "r²SCAN", "program": "our DFT code", "energy_above_hull_meV_per_atom": 61, "magnetic_order": "antiferromagnetic"}, "notes_on_the_results": {"notes": ["Within 1.5 eV of the Fermi level the density of states, per eV and atom and averaged over about 0.1 eV, is highest (1.34) at −1.40 eV. Within 1.5 eV of the Fermi level it is lowest (0.19) at +0.10 eV."]}, "run_times": {"this_property": ["Our DFT code, r²SCAN single point with density of states (22 atoms, 180 k-points, 1,089-point k-mesh for the density of states, spin-polarised): 83 s on 16 vCPUs (AMD EPYC)."]}}